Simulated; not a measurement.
{"series": "Ru(cymene)(tmm)* → Ru(tmm)* + cymene* (tmm is trimethylenemethane, C4H6) (cymene is p-cymene, C10H14) on Ru(0001)", "what_changes": "the layer that covers the face", "about": "These values are gathered from the members' own records, and the series may have further members that aren't given here. A pair of members is compared in the methods that have both. The methods disagree on it if two put it in opposite orders, each by more than any stated margin, and it's otherwise too close to tell if one is within that margin. Signs are counted likewise. A percentage is null where the mean size is within the margin. Agreement between methods doesn't show that they're right.", "quantities": [{"quantity": "the top above the free molecule, in eV", "methods_and_checks": ["Plane-wave PAW DFT. rev-vdW-DF2 made the structures and vibrations, from starts that learned potentials proposed, and r²SCAN+rVV10, optB88-vdW and RPBE are single points on those structures. optB88-vdW is close kin to rev-vdW-DF2, so their agreement shows little. RPBE has no dispersion, so it binds large fragments too weakly, to the slab and to each other. A star marks what is adsorbed. Energies are electronic, with no zero-point energy unless they say so. PET-MAD ran with D3 dispersion. A covered cell keeps its whole layer, and no barrier to getting through that is counted. Against 15 barriers of small molecules on Ru, Rh, Ir and NiAl, derived from measurements (three are those of functionals that match molecular beams, one of them RPBE), the mean absolute error was 0.41 eV (46% of the mean size) in rev-vdW-DF2, 0.50 (55%) in r²SCAN+rVV10, 0.35 (39%) in optB88-vdW and 0.16 (18%) in RPBE. On average rev-vdW-DF2 put the 7 from the gas 0.56 eV (77%) too low, the 5 splittings on the surface 0.29 eV (31%) too low and the 3 recombinations 0.28 eV (22%) too high. In rev-vdW-DF2, 29 differences between them of over 0.2 eV (0.87 on average) were 58% off, and 86% had the right sign. So rev-vdW-DF2 missed our pass mark (0.2 eV and 25%, with differences under 50% off and 85% right in sign). RPBE met it. Trends between faces are barely tested. No measured case had a halogen, a precursor or a large ligand, or was on Mo or a silicide. That check is of clean faces. Among spectators only two values were checked, water's binding among O on Ru and CO's barrier to burning among O on Rh (with 0.44 of a layer, against the measured 0.5), and the mean absolute error was 0.18 eV (20% of the mean size) in rev-vdW-DF2, 0.33 (37%) in r²SCAN+rVV10, 0.18 (21%) in optB88-vdW and 0.27 (30%) in RPBE. These are too few for a pass."], "members": [{"member": "none", "note": "The saddle's mode hardly changes the reacting Ru–C distance, so it's mainly another motion, such as a turn, a slide or an approach to the slab.", "rev-vdW-DF2": -0.92, "r²SCAN+rVV10": -1.41, "optB88-vdW": -0.85, "RPBE": 1.73}, {"member": "tmm*, 3 in the cell, or 1.9 a nm² (tmm is trimethylenemethane, C4H6)", "note": "The reactants are still whole on both sides of this saddle, so it only changes how they're bound. ", "rev-vdW-DF2": 0.45, "r²SCAN+rVV10": 0.19, "optB88-vdW": 0.05, "RPBE": 2.56}, {"member": "H*, 8 in the cell, or 5.0 a nm²", "note": "The saddle's mode hardly changes the reacting Ru–C distance, so it's mainly another motion, such as a turn, a slide or an approach to the slab. Its own record lists doubts.", "rev-vdW-DF2": -0.74, "r²SCAN+rVV10": -1.21, "optB88-vdW": -0.7, "RPBE": 1.98}, {"member": "CO*, 12 in the cell, or 7.5 a nm²", "note": "The reactants are still whole on both sides of this saddle, so it only changes how they're bound. Its own record lists doubts.", "rev-vdW-DF2": -0.53, "r²SCAN+rVV10": -1.02, "optB88-vdW": -0.4, "RPBE": 4.13}, {"member": "H*, 16 in the cell, or 10.1 a nm²", "note": "The reactants are still whole on both sides of this saddle, so it only changes how they're bound. Its own record lists doubts.", "rev-vdW-DF2": -0.3, "r²SCAN+rVV10": -0.78, "optB88-vdW": -0.27, "RPBE": 2.42}], "agreement": {"margin": 0.05, "all methods but RPBE": {"on_each_member's_sign": {"agree": 4, "disagree": 0, "too_close_to_tell": 1}, "on_each_pair's_order": {"agree": 10, "disagree": 0}}, "all methods": {"on_each_member's_sign": {"agree": 0, "disagree": 4, "too_close_to_tell": 1}, "on_each_pair's_order": {"agree": 8, "disagree": 2}}, "r²SCAN+rVV10 against rev-vdW-DF2": {"on_each_member's_sign": {"agree": 5, "disagree": 0}, "on_each_pair's_order": {"agree": 10, "disagree": 0}, "mean_difference": -0.438, "mean_absolute_difference_as_percent_of_the_mean_size": 74.5, "mean_absolute_difference_in_changes_between_members_as_percent_of_their_mean_size": 15.1}, "optB88-vdW against rev-vdW-DF2": {"on_each_member's_sign": {"agree": 4, "disagree": 0, "too_close_to_tell": 1}, "on_each_pair's_order": {"agree": 10, "disagree": 0}, "mean_difference": -0.026, "mean_absolute_difference_as_percent_of_the_mean_size": 22.8, "mean_absolute_difference_in_changes_between_members_as_percent_of_their_mean_size": 34.6}, "RPBE against rev-vdW-DF2": {"on_each_member's_sign": {"agree": 1, "disagree": 4}, "on_each_pair's_order": {"agree": 8, "disagree": 2}, "mean_difference": 2.97, "mean_absolute_difference_as_percent_of_the_mean_size": 505.4, "mean_absolute_difference_in_changes_between_members_as_percent_of_their_mean_size": 162.6}}}]}